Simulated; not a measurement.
{"formula": "SrIrGe", "space_group": "P2_13", "property": "electric field gradients and quadrupole couplings", "method": {"name": "r²SCAN", "program": "dft", "known_error": "These runs use's own PAW data, which differ from the ground state's."}, "notes": ["The gradients are for atoms at rest. Vzz is the tensor's principal value of largest size. A coupling is the size of eQVzz/h, for the isotope's tabulated quadrupole moment Q (Stone, IAEA, INDC(NDS)-0833, 2021).", "Spin–orbit coupling is left out, which can move the gradients at and beside Ir. In our tests it moved some heavy elements' by next to nothing, and Bi's in Bi₂Se₃ by over half."], "caution": "Some of these results are doubtful; see the notes after them.", "values": {"sites": {"Sr": {"Vzz_1e21_V_per_m2": -0.09, "asymmetry": 0.0, "isotope": "87Sr", "quadrupole_coupling_size_MHz": 0.699, "highest_NQR_line_MHz": 0.117}, "Ir": {"Vzz_1e21_V_per_m2": 20.5, "asymmetry": 0.0, "Vzz_axis": "along ⟨111⟩", "isotope": "191Ir", "quadrupole_coupling_size_MHz": 404, "highest_NQR_line_MHz": 202}, "Ge": {"Vzz_1e21_V_per_m2": 14.1, "asymmetry": 0.0, "isotope": "73Ge", "quadrupole_coupling_size_MHz": 66.6, "highest_NQR_line_MHz": 11.1}}}, "structure": {"cell": {"a": 6.601}, "sites": [["Sr", "4a", 0.106, 0.106, 0.106], ["Ir", "4a", 0.8337, 0.8337, 0.8337], ["Ge", "4a", 0.4067, 0.4067, 0.4067]], "relaxed_in": "r²SCAN", "starting_structure": "a calculated one from the Alexandria database"}, "ground_state": {"method": "r²SCAN", "program": "dft", "energy_above_hull_meV_per_atom": 23, "magnetic_order": "none"}, "notes_on_the_results": {"notes": ["Among the atoms of Ir, Vzz lies along 4 different directions.", "By Löwdin's projections in the DFT code, Ir's d orbitals hold 8.22 electrons, and dxy + dx²−y² − (dxz + dyz)/2 − dz² is −0.34, with z along the axis of Vzz. These counts move charge from anions to cations, so they compare only between sites with like neighbours, and to about 0.03 electron. A positive imbalance makes Vzz more positive, but uneven p orbitals, which aren't counted, often outweigh it.", "The gradient at Ir is less sure than the known error says.", "At Sr and Ge, a coarser mesh of k-points may change the gradient by up to a quarter, or by 0.04 × 10²¹ V/m² where it is small.", "The remaining notes are on the crystal's structure and ground state.", "Another structure of this formula, one from Alexandria in space group P4/nmm, lies 11 meV per atom below the crystal."]}, "run_times": {"this_property": ["r²SCAN single point with electric field gradients (12 atoms, 686 k-points): 76 s on 4 vCPUs (Intel Xeon).", "r²SCAN single point with electric field gradients on a coarser k-mesh as a check (12 atoms, 432 k-points): 31 s on 4 vCPUs (Intel Xeon).", "r²SCAN single point (12 atoms, 432 k-points): 44 s on 4 vCPUs (Intel Xeon).", "Together these used 10 vCPU-minutes."]}}